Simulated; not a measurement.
{"formula": "Ti(SeO3)2", "space_group": "P2_1/c", "property": "dielectric response", "method": {"name": "r²SCAN perturbation theory, at 0 K", "program": "dft", "known_error": "In our tests against measurements, in r²SCAN, electronic permittivities under 5, in transition metals' compounds, were typically 10% off (4 crystals), and static ones from 20 to 40 were 16% off (20, mostly measured at room temperature)."}, "notes": ["The indices and the reflectance, at normal incidence, hold well below the gap and above the vibrations, and the polarisability is by Clausius and Mossotti's relation. A single permittivity is a mean over directions, and the single index and the reflectance follow from the mean electronic permittivity. The principal indices are listed lowest first, and the birefringence is their spread.", "Tensors have x along a and y in the plane of a and b, and a Born tensor is that of the atom at its site's listed position, with a row for each direction of the field. An element's sites are numbered in the structure's order.", "The listed frequencies are harmonic, at Γ and transverse, with each degenerate set given once. Stability away from Γ wasn't calculated.", "The remaining notes are on the crystal's structure and ground state.", "The gap in r²SCAN is typically 20 to 30% too narrow, by our tests."], "structure": {"cell": {"a": 4.772, "b": 8.333, "c": 6.846, "beta": 110.92}, "sites": [["Ti", "2a", 0, 0, 0], ["Se", "4e", 0.3655, 0.1419, 0.6786], ["O", "4e", 0.1003, 0.053, 0.7526], ["O", "4e", 0.26, 0.1615, 0.1715], ["O", "4e", 0.3342, 0.6538, 0.5931]], "relaxed_in": "r²SCAN", "starting_structure": "a measured one from the Crystallography Open Database"}, "values": {"static_permittivity": 26.8, "electronic_permittivity": 4.4, "ionic_permittivity": 22.4, "refractive_index": 2.1, "principal_refractive_indices": [1.946, 2.155, 2.181], "birefringence": 0.236, "reflectance_below_the_gap": 0.125, "electronic_polarisability_Å3_per_formula_unit": 16.1, "static_permittivity_tensor": [[27.4, 0, 2.3], [0, 32.6, 0], [2.3, 0, 20.4]], "electronic_permittivity_tensor": [[4.61, 0, 0.35], [0, 4.64, 0], [0.35, 0, 3.94]], "born_charges_e": [{"site": "Ti", "mean": 6.78, "tensor": [[7.3, -0.86, -0.46], [1.62, 6.84, 0.32], [1.4, 0.11, 6.21]]}, {"site": "Se", "mean": 3.58, "tensor": [[3.88, 0.13, 1.0], [-0.05, 4.1, -1.14], [0.15, -1.4, 2.76]]}, {"site": "O1", "mean": -2.23, "tensor": [[-3.05, -0.76, 1.61], [-1.53, -1.53, 1.15], [1.07, 0.48, -2.1]]}, {"site": "O2", "mean": -2.52, "tensor": [[-1.54, -1.01, -0.5], [-1.52, -4.36, -1.08], [-0.88, -1.98, -1.67]]}, {"site": "O3", "mean": -2.22, "tensor": [[-2.94, -1.12, -1.88], [-0.95, -1.63, -0.88], [-1.04, -0.45, -2.09]]}], "infrared_active_frequencies_cm-1": [32, 89, 96, 132, 166, 183, 190, 229, 241, 262, 266, 280, 304, 327, 354, 359, 367, 413, 414, 513, 526, 626, 646, 676, 696, 858, 864], "permittivity_that_each_adds": [3.13, 2.46, 0.7, 0.18, 0.44, 3.57, 0.01, 1.01, 1.57, 0.92, 2.01, 1.02, 0.03, 1.35, 0.55, 0.8, 0.02, 0.27, 0.25, 0.16, 0.23, 0.77, 0.55, 0.02, 0.28, 0.01, 0.06], "other_optical_frequencies_cm-1": [50, 63, 103, 116, 156, 174, 176, 217, 261, 285, 314, 334, 337, 386, 402, 403, 482, 511, 667, 677, 688, 871, 896, 916], "highest_polar_longitudinal_frequency_cm-1": 913}, "ground_state": {"method": "r²SCAN", "program": "dft", "energy_above_hull_meV_per_atom": 0, "magnetic_order": "none"}, "notes_on_the_results": {"notes": ["Of the 22.4 that the ions add to the mean permittivity, 3.57 comes from the vibration at 183 cm⁻¹ (kinetic energy 52% O, 31% Ti and 17% Se), 3.13 from that at 32 cm⁻¹ (55% O, 26% Se and 19% Ti) and 2.46 from that at 89 cm⁻¹ (63% Se, 26% O and 12% Ti). The polar vibrations' mean frequency, weighted by what each adds and taken over inverse squares, is 78 cm⁻¹.", "The lowest optical vibration's kinetic energy is 55% O, 26% Se and 19% Ti, and the highest one's 94% O.", "The structure's symmetry forbids piezoelectricity."]}, "run_times": {"this_property": ["r²SCAN DFPT Γ-point phonons, permittivity and Born charges with their ground state (18 atoms, 60 k-points, further k-points of its own for the field's response): 32 s on 16 vCPUs (AMD EPYC)."]}}